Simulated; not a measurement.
{"formula": "YCuGa", "space_group": "C2/m", "property": "plasma frequency and Fermi velocity", "method": {"name": "r²SCAN", "program": "The DFT code and BoltzTraP2 26.3.1", "known_error": "In our tests on 28 metals, its plasma frequencies missed the measured ones by 13% in the median and were mostly too high, most of all in the magnets Fe and FeSn, at 1.7 and 2.6 times the measured."}, "notes": ["BoltzTraP2 interpolated the bands from 554 irreducible k-points. The sums over the Fermi surface are at 300 K, without spin–orbit coupling. The plasma frequency is Drude's, unscreened. All electrons are taken to have one mean free path λ, which isn't calculated. Correlations that make electrons heavier are left out."], "caution": "The crystal's structure or ground state is in some doubt; see the notes after the results.", "values": {"plasma_frequency_eV": 4.06, "rms_fermi_velocity_1e5_m_per_s": 5.05, "resistivity_times_mean_free_path_1e-16_ohm_m2": 16.5, "lowest_plasma_frequency_eV": 3.35, "highest_plasma_frequency_eV": 4.56, "resistivity_times_mean_free_path_along_best_axis_1e-16_ohm_m2": 13.8, "resistivity_times_mean_free_path_along_worst_axis_1e-16_ohm_m2": 24.1}, "structure": {"cell": {"a": 10.102, "b": 4.3, "c": 7.032, "beta": 132.27}, "sites": [["Y", "4i", 0.0373, 0, 0.2948], ["Cu", "4i", 0.3329, 0, 0.2849], ["Ga", "4i", 0.334, 0, 0.8855]], "relaxed_in": "r²SCAN", "starting_structure": "a guess, made by putting other elements into another crystal's structure, and relaxing or resizing it with learned potentials"}, "ground_state": {"method": "r²SCAN", "program": "dft", "energy_above_hull_meV_per_atom": 23, "magnetic_order": "none"}, "notes_on_the_results": {"notes": ["The plasma frequency is 4.56 eV along b, 4.19 at 3° from a and 3.35 at 3° from the normal to the ab plane, with a root mean square of 4.06. On their own k-mesh, these sums have 0.47 states per eV and atom at the Fermi level.", "The resistivity times λ is 13.8 × 10⁻¹⁶ Ω m² along b, 14.8 at 12° from a and 24.1 at 12° from the normal to the ab plane, with a harmonic mean of 16.5.", "The remaining notes are on the crystal's structure and ground state.", "The crystal lies 23 meV per atom above another structure of this formula, one from Alexandria in space group Pnma."]}, "run_times": {"this_property": ["r²SCAN single point with band energies (6 atoms, 384 k-points, bands at 186 k-points): 11 s on 4 vCPUs (AMD EPYC).", "r²SCAN single point with band energies, 2 runs (6 atoms, 384 k-points): 8 s (bands at 554 k-points) and 18 s (bands at 320 k-points) on 16 vCPUs.", "BoltzTraP2, band interpolation and Boltzmann transport, 2 runs (6 atoms, 5 bands): 7 s (186 irreducible k-points) and 9 s (554 irreducible k-points) on 4 vCPUs (AMD EPYC).", "Together these used 8.7 vCPU-minutes."]}}